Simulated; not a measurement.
{"formula": "BaSrAmHfO6", "space_group": "P-1", "property": "magnetic ground state among collinear orders", "method": {"name": "r²SCAN", "program": "dft", "known_error": "On compounds of Ce, Yb and the actinides in our tests, it told rightly whether a magnet has a net moment or is an antiferromagnet in 29 of 41, and gave moments to 30 of 43 that have no magnetic order."}, "notes": ["The moments are spins alone, and a site's is that within a sphere whose radius is about 0.4 of its atom's shortest bond.", "A label such as Am1 counts that element's sites, in the structure's order.", "The values with spin–orbit coupling rest on a further run, with no atom moved and the spins started along c. All the others leave it out.", "Nearly all the compounds of Am from which the hull is built are copies of like elements' compounds, so a missing competing phase is likelier than usual.", "A partly filled 5f shell has several states in r²SCAN, and a calculation can end in one that is up to 0.1 eV per atom above the lowest, with another gap and another ranking of the magnetic orders. In our tests against measurement, r²SCAN bound trivalent americium too weakly, by about 0.8 eV for each Am atom, and tetravalent by 0.4. So it can make americium divalent where it really isn't.", "The moments on americium are the spins alone, without the orbital moment, which opposes the spin and is usually as large or larger. The real moments on americium, and their order, may be quite different, or they may vanish.", "r²SCAN puts the filled 5f levels of americium too high and the empty ones too low, so the real gap may be much wider than r²SCAN's, as it was by 1.5 to 2 eV in our tests of three dioxides."], "caution": "Some of these results are doubtful; see the notes after them.", "structure": {"cell": {"a": 5.981, "b": 5.982, "c": 8.48, "alpha": 90.41, "beta": 90.21, "gamma": 90.4}, "sites": [["Ba", "2i", 0.0052, 0.5156, 0.7505], ["Sr", "2i", 0.4969, 0.0258, 0.7518], ["Am", "1a", 0, 0, 0], ["Am", "1h", 0.5, 0.5, 0.5], ["Hf", "1b", 0, 0, 0.5], ["Hf", "1e", 0.5, 0.5, 0], ["O", "2i", 0.0713, 0.9927, 0.2572], ["O", "2i", 0.2211, 0.2662, 0.5278], ["O", "2i", 0.2224, 0.2868, 0.9771], ["O", "2i", 0.2701, 0.7845, 0.5414], ["O", "2i", 0.3006, 0.7772, 0.9514], ["O", "2i", 0.44, 0.5466, 0.2394]], "relaxed_in": "r²SCAN", "starting_structure": "a guess, made by putting other elements into another crystal's structure, with its cell estimated from like compounds, by learned potentials and a fit to DFT's volumes"}, "values": {"magnetic_order": "ferromagnetic", "kind_of_order_is_decided_in_this_method": false, "net_moment_μB_per_formula_unit": 5.0, "magnetisation_T": 0.38, "site_moments_μB": {"Am1": 4.54, "Am2": 4.55, "O1": -0.04, "O2": -0.04, "O3": -0.04, "O4": -0.04}, "with_spin_orbit": {"sizes_of_spin_moments_μB": {"Am": 4.35}, "net_spin_moment_μB_per_formula_unit": 4.83}, "without_it_on_the_same_k_points": {"sizes_of_spin_moments_μB": {"Am": 4.55}, "net_spin_moment_μB_per_formula_unit": 5.0}, "list_of_orders": [{"order": "spins opposed in none of the Am1–Am2 pairs at 5.96 Å and half of the Am1–Am1 pairs at 5.98 Å", "energy_meV_per_magnetic_atom": -0.4}, {"order": "spins opposed in half of the Am1–Am2 pairs at 5.96 Å and half of the Am1–Am1 pairs at 5.98 Å", "energy_meV_per_magnetic_atom": 0.0}, {"order": "spins opposed in all of the Am1–Am2 pairs at 5.96 Å and half of the Am1–Am1 pairs at 5.98 Å", "energy_meV_per_magnetic_atom": 0.0}, {"order": "parallel spins", "energy_meV_per_magnetic_atom": 0}]}, "ground_state": {"method": "r²SCAN", "program": "dft", "energy_above_hull_meV_per_atom": 46}, "notes_on_the_results": {"notes": ["By their coarse meshes of k-points, the list's energies can be several meV off.", "The magnetic order is undecided, since the lowest states are too close to rank with confidence. One of them has opposed spins and no net moment, and the values are for another.", "No state is clearly lower than this one, of those found from 12 collinear starts. The list's distances and energies, per Am, are from rougher runs with fewer k-points, on the structure relaxed from parallel spins. With the full k-points, and relaxed only where that promised a gain, the best other state lies 0.3 meV per Am lower. That is so slight that parallel spins are shown by convention. The gap depends on the order: in r²SCAN and on the same k-points, another state, with opposed spins and no net moment, has a gap that is 0.38 eV wider. The list leaves out further states, from +1.1 up."]}}